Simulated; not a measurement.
{"formula": "Cr2MoO8", "space_group": "Cmm2", "property": "refractive index and optical absorption", "method": {"name": "r²SCAN+U+rVV10 by independent particles, moved to HSE06's gap, without excitons, local fields, phonons or spin–orbit coupling", "program": "dft", "known_error": "We have no test on magnets, and in our tests on 54 other crystals with direct gaps over 1.2 eV, it missed the refractive index measured below the gap by 3% on average."}, "notes": ["The onsets share the error of HSE06's gap. In our tests on 44 magnetic insulators of 3d metals, HSE06 missed the measured gap, mostly an edge of absorption, by 0.7 eV on average, and was usually too wide.", "The remaining notes are on the crystal's structure and ground state.", "In our tests on oxides, the gap in r²SCAN with a U missed measured ones by 0.5 eV on average, and was about as often too wide as too narrow.", "r²SCAN+U+rVV10 can choose the wrong magnetic order, or give one to a crystal that really has none."], "caution": "Some of these results are doubtful; see the notes after them.", "values": {"refractive_index_at_long_wavelengths": 2.38, "electronic_permittivity": 5.68, "refractive_index_at_589_nm": 2.6, "refractive_index_at_589_nm_by_polarisation": {"along a": 2.7, "along b": 2.71, "along c": 2.36}, "birefringence_at_long_wavelengths": 0.221, "birefringence_at_589_nm": 0.35, "abbe_number": null, "onset_of_direct_absorption_at_1_per_μm_eV": 2.6, "onset_above_band_gap_eV": 0.03, "onset_of_direct_absorption_at_10_per_μm_eV": 2.72, "direct_absorption_at_589_nm_per_μm": 0, "efficiency_of_an_ideal_solar_cell_0.5_μm_thick_by_direct_absorption_percent": 10.6}, "structure": {"cell": {"a": 3.636, "b": 18.58, "c": 4.253}, "sites": [["Cr", "4e", 0, 0.1899, 0], ["Mo", "2a", 0, 0, 0.0661], ["O", "2a", 0, 0, 0.6685], ["O", "2b", 0, 0.5, 0.1741], ["O", "4e", 0, 0.101, 0.137], ["O", "4e", 0, 0.1872, 0.6364], ["O", "4e", 0, 0.2908, 0.0957]], "relaxed_in": "r²SCAN+U+rVV10 (U = 1 eV on Cr and 2.7 eV on Mo)", "starting_structure": "a calculated one from the Alexandria database"}, "ground_state": {"method": "r²SCAN+U+rVV10", "program": "dft", "energy_above_hull_meV_per_atom": 122, "magnetic_order": "antiferromagnetic"}, "notes_on_the_results": {"notes": ["Every transition is moved up by 1.37 eV, which makes the least direct gap 2.60 eV, as in HSE06. The band gap in HSE06 is 2.57 eV, and without phonons nothing is absorbed between the two.", "The transition across r²SCAN+U+rVV10's least direct gap is weak: its Kane energy 2|p|²/m is 0.31 eV, as a mean over polarisations (0.92 along a, 0.00 along b and 0.00 along c). No transition at that point up to 3.0 eV higher has a mean Kane energy of 1 eV.", "Some polarisation reaches 1 per μm at 2.60 eV, and at 2.74 eV all of them do, a spread of 0.14 eV. By axis, it is first reached at 2.60 eV along a, 2.74 eV along b and 2.72 eV along c.", "Up to 10 eV, the mean ε₂, smoothed by 0.1 eV, has peaks of 4.2 at 3.6 eV, 6.7 at 5.0 eV, 7.8 at 6.1 eV and 7.1 at 7.6 eV.", "The mean index rises by 0.4041 from 656 to 486 nm, for an Abbe number of 4.0, which doesn't count, since the crystal absorbs at or near those wavelengths.", "Sunlight (AM1.5G) offers 5.4 mA/cm² above the band gap of 2.57 eV, of which a film 500 nm thick on a mirror, with no reflection at its front, absorbs 5.1. With only the radiative loss of a perfect absorber with that gap, a film's efficiency would be 10.6%. That is as uncertain as the absorption near the edge.", "The shift exceeds the gap that it corrects, so the strength of the absorption near the edge is uncertain. Where that absorption is strong, the index is uncertain too, even at long wavelengths. In a magnet one shift for all transitions is crude, and those within an ion's own shell, which colour many such crystals, are missing. Local fields would lower the index and the absorption most for light polarised perpendicular to its layers. In our tests on four layered semiconductors, that index less the one within the layers was 0.2 to 0.6 too high, so a large birefringence may be half the real one, and a small one many times too small or of the wrong sign.", "The remaining notes are on the crystal's structure and ground state.", "Another structure of this formula, one from Alexandria in space group Cm, lies 25 meV per atom below the crystal."]}, "run_times": {"this_property": ["HSE06 single point with band energies (22 atoms, 30 k-points, bands at 10 k-points, spin-polarised): 56 s on 16 vCPUs (AMD EPYC).", "r²SCAN+U+rVV10 single point with independent-particle optics (22 atoms, 120 k-points, 30-point k-mesh for the optics, 184 bands, k·p interpolation between the k-points, spin-polarised): 47 s on 16 vCPUs (AMD EPYC).", "r²SCAN+U+rVV10 single point with independent-particle optics (22 atoms, 120 k-points, 1 k-point for the optics, 59 empty bands, spin-polarised): 62 s on 16 vCPUs (AMD EPYC).", "Together these used 44 vCPU-minutes."]}}